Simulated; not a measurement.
{"formula": "Sc2TiO5", "space_group": "Pnma", "property": "refractive index and optical absorption", "method": {"name": "r²SCAN by independent particles, moved to HSE06's gap, without excitons, local fields, phonons or spin–orbit coupling", "program": "dft", "known_error": "In our tests on 54 crystals with direct gaps over 1.2 eV, it missed the refractive index measured below the gap by 3% on average, while Abbe numbers were about a quarter too high, and absorption near the edge was often only half the measured."}, "notes": ["The onsets share the error of HSE06's gap. In our tests on 35 oxides of early transition metals to which it gave over 4 eV, HSE06's gap was always wider than the measured one, mostly an edge of absorption, by 1.0 eV on average.", "Coordinates of k are in the reciprocal axes of the conventional cell.", "The remaining notes are on the crystal's structure and ground state.", "In a wide-gap oxide of Ti, V, Nb, Ta, Mo or W, the gap in r²SCAN is typically 0 to 15% below the measured edge of absorption, by our tests."], "caution": "The crystal's structure or ground state is in some doubt; see the notes after the results.", "structure": {"cell": {"a": 7.02, "b": 3.515, "c": 14.432}, "sites": [["Sc", "4c", 0.0715, 0.25, 0.0968], ["Sc", "4c", 0.1484, 0.25, 0.7264], ["Ti", "4c", 0.1278, 0.25, 0.4285], ["O", "4c", 0.2879, 0.25, 0.3284], ["O", "4c", 0.353, 0.25, 0.5063], ["O", "4c", 0.3706, 0.25, 0.1486], ["O", "4c", 0.4232, 0.25, 0.6855], ["O", "4c", 0.4394, 0.25, 0.9461]], "relaxed_in": "r²SCAN", "starting_structure": "a calculated one from the Alexandria database"}, "values": {"refractive_index_at_long_wavelengths": 2.13, "electronic_permittivity": 4.52, "refractive_index_at_589_nm": 2.18, "refractive_index_at_589_nm_by_polarisation": {"along a": 2.18, "along b": 2.24, "along c": 2.12}, "birefringence_at_long_wavelengths": 0.108, "birefringence_at_589_nm": 0.119, "abbe_number": 30, "onset_of_direct_absorption_at_1_per_μm_eV": 4.92, "onset_above_band_gap_eV": 0.05, "onset_of_direct_absorption_at_10_per_μm_eV": 5.08, "direct_absorption_at_589_nm_per_μm": 0, "efficiency_of_an_ideal_solar_cell_0.5_μm_thick_by_direct_absorption_percent": 0.0}, "ground_state": {"method": "r²SCAN", "program": "dft", "energy_above_hull_meV_per_atom": 32, "magnetic_order": "none"}, "notes_on_the_results": {"notes": ["Every transition is moved up by 1.23 eV, which makes the least direct gap 4.91 eV, as in HSE06. The band gap in HSE06 is 4.87 eV, and without phonons nothing is absorbed between the two.", "The transition across r²SCAN's least direct gap, at a point near k = (0.42, 0, 0), is weak: its Kane energy 2|p|²/m is 0.04 eV, as a mean over polarisations (0.00 along a, 0.13 along b and 0.00 along c). Several states lie at each end, and the Kane energy is summed over those at one end. The first transition at that point whose mean Kane energy is 1 eV or more lies 0.42 eV higher.", "Some polarisation reaches 1 per μm at 4.91 eV, and at 5.14 eV all of them do, a spread of 0.23 eV. By axis, it is first reached at 5.14 eV along a, 4.91 eV along b and 5.11 eV along c.", "Up to 12 eV, the mean ε₂, smoothed, has peaks of 5.4 at 6.2 eV and 7.8 at 9.0 eV.", "The remaining notes are on the crystal's structure and ground state.", "The crystal lies 32 meV per atom above another structure of this formula, one from the Materials Project in space group Cmc2_1."]}, "run_times": {"this_property": ["HSE06 single point with band energies (32 atoms, 24 k-points, bands at 6 k-points): 74 s on 16 vCPUs (AMD EPYC).", "r²SCAN single point with independent-particle optics, 2 runs (32 atoms, 60 k-points): 46 s (1 k-point for the optics, 111 empty bands) and 14 min (143 empty bands) on 4 vCPUs (AMD EPYC).", "Together these used 78 vCPU-minutes."]}}